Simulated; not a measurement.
{"formula": "ZnSiO3", "space_group": "R-3", "property": "infrared spectrum", "method": {"name": "r²SCAN, from the harmonic vibrations at Γ and the Born charges", "program": "dft", "known_error": "In our tests of r²SCAN on 200 measured infrared and Raman lines of 41 crystals, half of the frequencies were within 1.6% and nine in ten within 7%, soft ones worst, but no intensity was compared with a measurement."}, "notes": ["By symmetry, the optical modes are 5Ag + 5Eg, seen in Raman spectra alone; and 4Au + 4Eu, seen in infrared spectra alone.", "Only a few kinds of bond are examined in naming a mode's motion, so it may also stretch others.", "The lines are at their harmonic, transverse frequencies. Stability away from Γ wasn't calculated. Intensities are areas, averaged over directions and for a mole of the formula as it's written. A relative one has the largest as 100, and is null where symmetry forbids the line. Brackets give the direction of the field that is absorbed. Only the main shares of the kinetic energy are given.", "The remaining notes are on the crystal's structure and ground state.", "The gap in r²SCAN is typically 20 to 30% too narrow, by our tests."], "values": {"infrared_active_lines": 8, "strongest_line_cm-1": 578, "its_intensity_km_per_mol": 2370, "total_intensity_km_per_mol": 4103, "highest_polar_longitudinal_frequency_cm-1": 918, "lines": [{"frequency_cm-1": 147, "symmetry": "Ag", "relative_intensity": null, "raman_active": true, "kinetic_energy": "Zn 98%"}, {"frequency_cm-1": 191, "symmetry": "Au (∥ c)", "relative_intensity": 14, "raman_active": false, "kinetic_energy": "Zn 49%, O 46%"}, {"frequency_cm-1": 199, "symmetry": "Eg", "relative_intensity": null, "raman_active": true, "kinetic_energy": "Zn 93%"}, {"frequency_cm-1": 233, "symmetry": "Eu (⊥ c)", "relative_intensity": 10, "raman_active": false, "kinetic_energy": "Zn 51%, O 32%, Si 17%"}, {"frequency_cm-1": 348, "symmetry": "Eg", "relative_intensity": null, "raman_active": true, "kinetic_energy": "O 95%"}, {"frequency_cm-1": 383, "symmetry": "Ag", "relative_intensity": null, "raman_active": true, "kinetic_energy": "Si 95%"}, {"frequency_cm-1": 423, "symmetry": "Eu (⊥ c)", "relative_intensity": 7, "raman_active": false, "kinetic_energy": "O 84%"}, {"frequency_cm-1": 484, "symmetry": "Eg", "relative_intensity": null, "raman_active": true, "kinetic_energy": "O 96%", "motion": "stretches Si–O"}, {"frequency_cm-1": 489, "symmetry": "Ag", "relative_intensity": null, "raman_active": true, "kinetic_energy": "O 99%"}, {"frequency_cm-1": 511, "symmetry": "Au (∥ c)", "relative_intensity": 0, "raman_active": false, "kinetic_energy": "O 92%"}, {"frequency_cm-1": 578, "symmetry": "Eu (⊥ c)", "relative_intensity": 100, "raman_active": false, "kinetic_energy": "O 52%, Si 47%", "motion": "stretches Si–O"}, {"frequency_cm-1": 600, "symmetry": "Eg", "relative_intensity": null, "raman_active": true, "kinetic_energy": "Si 94%", "motion": "stretches Si–O"}, {"frequency_cm-1": 635, "symmetry": "Eu (⊥ c)", "relative_intensity": 2, "raman_active": false, "kinetic_energy": "O 98%"}, {"frequency_cm-1": 674, "symmetry": "Ag", "relative_intensity": null, "raman_active": true, "kinetic_energy": "O 97%", "motion": "stretches Si–O"}, {"frequency_cm-1": 707, "symmetry": "Au (∥ c)", "relative_intensity": 31, "raman_active": false, "kinetic_energy": "Si 59%, O 40%", "motion": "stretches Si–O"}, {"frequency_cm-1": 733, "symmetry": "Au (∥ c)", "relative_intensity": 8, "raman_active": false, "kinetic_energy": "O 89%", "motion": "stretches Si–O"}, {"frequency_cm-1": 792, "symmetry": "Eg", "relative_intensity": null, "raman_active": true, "kinetic_energy": "O 97%", "motion": "stretches Si–O"}, {"frequency_cm-1": 794, "symmetry": "Ag", "relative_intensity": null, "raman_active": true, "kinetic_energy": "O 99%"}]}, "structure": {"cell": {"a": 4.748, "c": 13.774}, "sites": [["Zn", "6c", 0, 0, 0.132], ["Si", "6c", 0, 0, 0.3397], ["O", "18f", 0.0091, 0.3816, 0.9281]], "relaxed_in": "r²SCAN", "starting_structure": "a calculated one from the Open Quantum Materials Database"}, "ground_state": {"method": "r²SCAN", "program": "dft", "energy_above_hull_meV_per_atom": 115, "magnetic_order": "none"}, "notes_on_the_results": {"notes": ["The Born charges, as means over directions and each element's atoms, are 2.35 for Zn, 3.78 for Si and −2.04 for O. A line's dipole needn't follow from the mean Born charges, since their principal values run from −2.42 to −1.52 for O.", "The remaining notes are on the crystal's structure and ground state.", "Another structure of this formula, a measured one (COD 2106565) in space group C2/c, lies 88 meV per atom below the crystal."]}, "run_times": {"this_property": ["r²SCAN DFPT Γ-point phonons, permittivity and Born charges with their ground state (10 atoms, 100 k-points, further k-points of its own for the field's response): 17 s on 16 vCPUs (AMD EPYC)."]}}